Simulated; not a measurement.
{"formula": "C16H12O3", "space_group": "P2_1", "property": "spin–orbit splittings at the band edges", "method": {"name": "r²SCAN with spin–orbit coupling", "program": "dft", "known_error": "In our tests on 11 semiconductors with no atom heavier than tellurium, r²SCAN's split-off energies were typically 5% under the measured ones (in Carrier and Wei, arXiv:cond-mat/0403409), while its gaps are usually too narrow, and its spin splittings have had only one test against measurement (Sakano et al., arXiv:1205.3005)."}, "notes": ["The bands, and so the gap, were made self-consistent with spin–orbit coupling, with no atom moved.", "Coordinates of k are in the reciprocal axes of the conventional cell."], "caution": "The crystal's structure or ground state is in some doubt; see the notes after the results.", "structure": {"cell": {"a": 8.735, "b": 4.803, "c": 13.633, "beta": 96.07}, "sites": [["C", "2a", 0.0387, 0, 0.3182], ["C", "2a", 0.054, 0.0687, 0.868], ["C", "2a", 0.0531, 0.2032, 0.2372], ["C", "2a", 0.0724, 0.8797, 0.7924], ["C", "2a", 0.079, 0.5874, 0.0862], ["C", "2a", 0.162, 0.6391, 0.4306], ["C", "2a", 0.1725, 0.8246, 0.3526], ["C", "2a", 0.1918, 0.217, 0.1914], ["C", "2a", 0.2036, 0.4124, 0.1145], ["C", "2a", 0.2229, 0.8855, 0.7489], ["C", "2a", 0.2855, 0.4687, 0.462], ["C", "2a", 0.3081, 0.84, 0.3072], ["C", "2a", 0.323, 0.0317, 0.2236], ["C", "2a", 0.3424, 0.63, 0.9948], ["C", "2a", 0.4205, 0.4823, 0.4157], ["C", "2a", 0.432, 0.6681, 0.3392], ["H", "2a", 0.0565, 0.6298, 0.4657], ["H", "2a", 0.0853, 0.7387, 0.0282], ["H", "2a", 0.1492, 0.2067, 0.8917], ["H", "2a", 0.2064, 0.9369, 0.6704], ["H", "2a", 0.2541, 0.5928, 0.9333], ["H", "2a", 0.2829, 0.6861, 0.7546], ["H", "2a", 0.2969, 0.0427, 0.7875], ["H", "2a", 0.2764, 0.327, 0.523], ["H", "2a", 0.3294, 0.8398, 0.0238], ["H", "2a", 0.4551, 0.607, 0.9691], ["H", "2a", 0.4644, 0.1832, 0.6974], ["H", "2a", 0.483, 0.8483, 0.5599], ["O", "2a", 0.0812, 0.4755, 0.6432], ["O", "2a", 0.3339, 0.4261, 0.0707], ["O", "2a", 0.4423, 0.0288, 0.1835]], "relaxed_in": "r²SCAN+rVV10", "starting_structure": "a measured one from the Crystallography Open Database"}, "values": {"r²SCAN_gap_without_the_coupling_eV": 1.79, "r²SCAN_gap_with_the_coupling_eV": 1.79, "valence_top_at": "zone-boundary point k = (0.5, 0, 0)", "conduction_bottom_at": "zone-boundary point k = (0.5, 0, 0)", "valence_spin_splitting_meV": 0, "valence_spin_splitting_coefficient_α_eV_Å": "under 0.05", "conduction_spin_splitting_meV": 0, "conduction_spin_splitting_coefficient_α_eV_Å": "under 0.05"}, "ground_state": {"method": "r²SCAN+rVV10", "program": "dft", "energy_above_hull_meV_per_atom": 216, "magnetic_order": "none"}, "notes_on_the_results": {"notes": ["Without the coupling, neither edge is a threefold level that lies clear of the other bands, so no split-off energy is given.", "Spins at the valence edge: the band's two branches lie within 1 meV of each other. Near the zone-boundary point k = (0.5, 0, 0) they have no splitting that is linear in k, or one with a coefficient under 0.05 eV Å. The fit gives about 0.007, which is too small to be resolved here.", "Spins at the conduction edge: the band's two branches lie within 1 meV of each other. Near the zone-boundary point k = (0.5, 0, 0) they have no splitting that is linear in k, or one with a coefficient under 0.05 eV Å.", "The remaining notes are on the crystal's structure and ground state.", "In our tests on crystals of molecules, so narrow a gap in r²SCAN+rVV10 was typically 25 to 40% narrower than HSE06's, which may itself be too narrow."]}, "run_times": {"this_property": ["r²SCAN single point, 2 runs (62 atoms): 28 s (18 k-points) and 30 s (72 k-points) on 16 vCPUs (Intel Xeon).", "r²SCAN single point with band energies, 3 runs (62 atoms, 18 k-points): from 29 s (bands at 18 k-points) to 55 s (bands at 54 k-points) on 16 vCPUs (Intel Xeon), summing to 2.0 min.", "r²SCAN+SOC single point with band energies (62 atoms, 18 k-points, with a search for the band edges over many further k-points): 4.8 min on 16 vCPUs (Intel Xeon).", "Together these used 2.1 vCPU-hours."]}}